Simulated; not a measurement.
{"formula": "Ca2FeTaO6", "space_group": "P2_1/c", "property": "magnetic ground state among collinear orders", "method": {"name": "r²SCAN+U (U = 2.5 eV on Fe)", "program": "dft", "known_error": "On oxides and halides with a U in our tests, it told rightly whether a magnet has a net moment or is an antiferromagnet in 158 of 184, missed measured ordered moments by 0.3 μB on average, and gave an order to 10 of 11 that really have none. Its competing phases and elements may have used one too. Put on one zero, their energies agreed within 0.13 meV per atom in nine of ten, but about one magnetic run in fifty ended in another state."}, "notes": ["The moments are spins alone, and a site's is that within a sphere whose radius is about 0.4 of its atom's shortest bond.", "A label such as O1 counts that element's sites, in the structure's order.", "The values with spin–orbit coupling rest on a further run, with no atom moved and the spins started along c. All the others leave it out.", "In our tests on oxides, the gap in r²SCAN with a U missed measured ones by 0.5 eV on average, and was about as often too wide as too narrow."], "caution": "Some of these results are doubtful; see the notes after them.", "structure": {"cell": {"a": 5.428, "b": 5.566, "c": 9.441, "beta": 124.91}, "sites": [["Ca", "4e", 0.2371, 0.0486, 0.7486], ["Fe", "2a", 0, 0, 0], ["Ta", "2d", 0.5, 0, 0.5], ["O", "4e", 0.1612, 0.2026, 0.4546], ["O", "4e", 0.2511, 0.7089, 0.4518], ["O", "4e", 0.3417, 0.0272, 0.2523]], "relaxed_in": "r²SCAN+U (U = 2.5 eV on Fe)", "starting_structure": "a guess, made by putting other elements into another crystal's structure, and relaxing or resizing it with learned potentials"}, "values": {"magnetic_order": "antiferromagnetic", "kind_of_order_is_decided_in_this_method": true, "net_moment_μB_per_formula_unit": 0.0, "site_moments_μB": {"Fe": [4.03, -4.03], "O1": [0.08, -0.08], "O2": [0.09, -0.09], "O3": [0.08, -0.08]}, "with_spin_orbit": {"sizes_of_spin_moments_μB": {"Fe": 4.02}}, "without_it_on_the_same_k_points": {"sizes_of_spin_moments_μB": {"Fe": 4.03}}, "list_of_orders": [{"order": "the ground state's order (spins opposed in all of the Fe–Fe pairs at 5.43 Å, half at 5.49 Å and none at 5.57 Å)", "energy_meV_per_magnetic_atom": -18.5}, {"order": "spins opposed in none of the Fe–Fe pairs at 5.43 Å, half at 5.49 Å and all at 5.57 Å", "energy_meV_per_magnetic_atom": -14.4}, {"order": "spins opposed in none of the Fe–Fe pairs at 5.43 Å, half at 5.49 Å and none at 5.57 Å", "energy_meV_per_magnetic_atom": -7.9}, {"order": "spins opposed in none of the Fe–Fe pairs at 5.43 Å, all at 5.49 Å and none at 5.57 Å", "energy_meV_per_magnetic_atom": -6.6}, {"order": "parallel spins", "energy_meV_per_magnetic_atom": 0}]}, "ground_state": {"method": "r²SCAN+U", "program": "dft", "energy_above_hull_meV_per_atom": 0}, "notes_on_the_results": {"notes": ["By their coarse meshes of k-points, the list's energies can be several meV off.", "Learned potentials relaxed some other structures of this formula and put them higher, and DFT didn't calculate them, so one may still be lower.", "Spins are opposed in all of the Fe–Fe pairs at 5.43 Å and in half at 5.49 Å. The spins form alternating (1 0 −2) layers, 4.4 Å apart.", "This is the lowest state found from nine collinear starts. The list's distances and energies, per Fe, are from rougher runs with fewer k-points, on the structure relaxed from parallel spins. With the full k-points, and relaxed only where that promised a gain, this state lies 18.5 meV per Fe below parallel spins. Relaxing this order promised next to no gain, so its structure is the one to which the parallel start relaxed. The list leaves out further states, from −6.4 up."]}}